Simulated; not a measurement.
{"material": "amorphous Si₀.₈B₀.₂O₁.₉ on Si", "family": "amorphous insulators on silicon, germanium and other cubic channels", "design": {"channel": "Si", "host": "Si", "guest": "B", "share": 0.2, "nitrogen": 0}, "what": "one cell of amorphous Si₀.₈B₀.₂O₁.₉", "formula": "B8O76Si32", "method": "Quenched from the melt with the learned potential PET-MAD, which also gave the vibrations, and relaxed with its cell in r²SCAN (our DFT code). The gap with vibrations is from one snapshot, so its difference from the gap at rest is noisy. A gap is at Γ. It passes over one filled level for every 20 anions, and up to as many empty ones that are spread over fewer than ten atoms. The optical permittivity is from r²SCAN in VASP.", "check_against_measurements": {"summary": "This method failed its check, against internal photoemission from one group on 12 channels and photoemission from seven groups on silicon. Between channels, a change in the insulator's conduction edge over the channel's valence edge was 0.68 eV off (root mean square), where 0.5 was allowed and predicting no change gives 0.70. A change of insulator was 0.69 eV off for electrons, against 0.64, and 0.87 for holes, against 0.92. Without silica, both were about twice as far off as predicting no change. Against internal photoemission, the conduction edges of insulators other than silica lay 0.5 eV too low on silicon, on average, and 0.5 eV too high on germanium. Barriers for holes were 0.7 eV too high on average, and Al₂O₃'s and HfO₂'s on silicon 0.9 to 2.3 eV too high. Nine of the alloy channels weren't compared, SiGe among them. The channel's gap, which the barrier for electrons subtracts, is unchecked, as are the density, the permittivity and the bonds.", "properties": {}}, "caveats": ["By our own rule, a cell is partly crystallised if its cations' strongest Bragg peak is over half a perfect crystal's. Glassy ones have 0.15 to 0.4 of it, and some lie between.", "The hybrid's gaps of these glasses can miss those of real films by about 2 eV either way. Silica's is 9.9 eV against a measured 8.9 (Afanas'ev and Stesmans, 2000)."], "quench_ps": 14.1, "partly_crystallised": false, "density_g_cm3": 2.198, "optical_permittivity_zz": 2.145, "gap_ev": {"r2scan": 6.452, "hse06": 7.6, "dielectric_dependent_pbe0": 10.642, "dielectric_dependent_pbe0_with_vibrations": 10.24}, "cations": {"B": {"anions_around": 3.0, "median_bond_angstrom": 1.368}, "Si": {"anions_around": 4.0, "median_bond_angstrom": 1.618}}, "largest_force_left_ev_angstrom": 0.04, "structure_from_learned_potential": {"lattice_angstrom": [[11.755, 0.0, 0.0], [0.0, 11.755, 0.0], [0.0, 0.0, 11.755]], "sites_fractional": [["B", 0.9009, 0.2434, 0.7798], ["O", 0.9981, 0.2702, 0.8398], ["O", 0.8078, 0.5031, 0.1669], ["O", 0.4274, 0.3903, 0.9382], ["O", 0.2753, 0.8551, 0.8651], ["O", 0.0895, 0.2298, 0.042], ["Si", 0.8411, 0.9184, 0.2121], ["B", 0.5756, 0.3708, 0.1215], ["O", 0.1339, 0.2418, 0.4609], ["Si", 0.8763, 0.1364, 0.3516], ["O", 0.2022, 0.4397, 0.8253], ["O", 0.022, 0.48, 0.2073], ["Si", 0.2038, 0.2709, 0.1053], ["Si", 0.3851, 0.89, 0.9412], ["O", 0.2046, 0.2197, 0.2328], ["O", 0.8064, 0.3051, 0.8098], ["O", 0.5464, 0.672, 0.1315], ["Si", 0.132, 0.518, 0.1314], ["O", 0.8708, 0.7032, 0.852], ["O", 0.5418, 0.8306, 0.3873], ["Si", 0.5214, 0.5851, 0.2363], ["B", 0.2365, 0.406, 0.7191], ["O", 0.7758, 0.225, 0.3172], ["O", 0.7616, 0.7744, 0.3559], ["B", 0.4854, 0.086, 0.8236], ["Si", 0.4665, 0.5694, 0.6351], ["O", 0.8562, 0.4056, 0.3569], ["O", 0.8477, 0.008, 0.3156], ["O", 0.3373, 0.3664, 0.4839], ["O", 0.5068, 0.2778, 0.1062], ["O", 0.5252, 0.0389, 0.4749], ["O", 0.8936, 0.3293, 0.0434], ["O", 0.2082, 0.5218, 0.397], ["O", 0.6609, 0.3621, 0.4083], ["Si", 0.1921, 0.1245, 0.5156], ["Si", 0.5033, 0.47, 0.8582], ["O", 0.393, 0.6003, 0.2831], ["O", 0.3132, 0.3174, 0.7017], ["O", 0.9979, 0.5272, 0.8124], ["Si", 0.9003, 0.5025, 0.2684], ["Si", 0.2619, 0.6234, 0.3184], ["O", 0.6092, 0.4011, 0.8059], ["Si", 0.1253, 0.1777, 0.3348], ["O", 0.1259, 0.0614, 0.6175], ["O", 0.425, 0.5083, 0.7514], ["O", 0.1739, 0.6663, 0.8128], ["Si", 0.3731, 0.276, 0.5814], ["B", 0.4345, 0.9629, 0.1561], ["O", 0.115, 0.8667, 0.5154], ["O", 0.5359, 0.9994, 0.1122], ["B", 0.6496, 0.9856, 0.11], ["Si", 0.6113, 0.7759, 0.6524], ["Si", 0.1237, 0.5486, 0.863], ["Si", 0.7696, 0.7942, 0.8696], ["O", 0.9049, 0.1233, 0.9537], ["Si", 0.5623, 0.6954, 0.9967], ["O", 0.3562, 0.9287, 0.0741], ["O", 0.5623, 0.4957, 0.5683], ["Si", 0.837, 0.0133, 0.9926], ["Si", 0.7294, 0.3951, 0.7421], ["Si", 0.061, 0.9378, 0.6218], ["O", 0.545, 0.4561, 0.1946], ["Si", 0.205, 0.7912, 0.7642], ["O", 0.9248, 0.9586, 0.6126], ["O", 0.6725, 0.3727, 0.0569], ["O", 0.9065, 0.966, 0.1011], ["O", 0.604, 0.6195, 0.3418], ["O", 0.5516, 0.8955, 0.6313], ["O", 0.5116, 0.6881, 0.684], ["O", 0.1916, 0.6222, 0.1999], ["O", 0.523, 0.0972, 0.7124], ["O", 0.8977, 0.6232, 0.3335], ["O", 0.2134, 0.4074, 0.1196], ["O", 0.8137, 0.5146, 0.9497], ["O", 0.2687, 0.7777, 0.64], ["O", 0.8954, 0.1578, 0.7041], ["Si", 0.8504, 0.0761, 0.6037], ["O", 0.3212, 0.1516, 0.5554], ["O", 0.6849, 0.755, 0.9722], ["Si", 0.5778, 0.0271, 0.605], ["Si", 0.87, 0.5672, 0.8365], ["O", 0.1085, 0.557, 0.0009], ["O", 0.8867, 0.1403, 0.488], ["O", 0.7009, 0.7949, 0.7521], ["O", 0.705, 0.9104, 0.1801], ["O", 0.7893, 0.5199, 0.7346], ["O", 0.4642, 0.7785, 0.9516], ["O", 0.4818, 0.1801, 0.892], ["O", 0.9951, 0.1731, 0.2919], ["O", 0.1784, 0.0601, 0.391], ["O", 0.7085, 0.0483, 0.0312], ["O", 0.717, 0.3438, 0.6157], ["O", 0.3079, 0.2217, 0.0307], ["O", 0.0926, 0.8693, 0.7377], ["Si", 0.2456, 0.8187, 0.5072], ["Si", 0.4325, 0.2624, 0.9902], ["O", 0.2476, 0.7343, 0.398], ["O", 0.4143, 0.9675, 0.2714], ["O", 0.3456, 0.9093, 0.4779], ["O", 0.9098, 0.8002, 0.2354], ["Si", 0.9732, 0.2412, 0.9734], ["O", 0.4523, 0.9833, 0.8653], ["Si", 0.457, 0.9395, 0.4016], ["Si", 0.6087, 0.3699, 0.5354], ["Si", 0.269, 0.4817, 0.5121], ["B", 0.7643, 0.3327, 0.3616], ["O", 0.3613, 0.5798, 0.5481], ["O", 0.7145, 0.0521, 0.6042], ["O", 0.8252, 0.9174, 0.8944], ["O", 0.5516, 0.5766, 0.9291], ["B", 0.8574, 0.7288, 0.3098], ["O", 0.6676, 0.7232, 0.5393], ["O", 0.1917, 0.4621, 0.6252], ["Si", 0.6399, 0.7363, 0.4056], ["Si", 0.7981, 0.4276, 0.0525], ["O", 0.5108, 0.2775, 0.5695]]}, "structure_after_r2scan": {"lattice_angstrom": [[11.991, -0.155, 0.347], [-0.155, 12.061, -0.458], [0.347, -0.458, 11.529]], "sites_fractional": [["B", 0.8946, 0.2391, 0.7797], ["O", 0.9877, 0.2666, 0.8413], ["O", 0.7934, 0.4983, 0.1691], ["O", 0.4292, 0.3922, 0.9346], ["O", 0.278, 0.8679, 0.8765], ["O", 0.0812, 0.2432, 0.0451], ["Si", 0.8459, 0.9057, 0.2046], ["B", 0.5716, 0.3734, 0.1059], ["O", 0.1303, 0.2398, 0.474], ["Si", 0.8832, 0.1255, 0.3604], ["O", 0.2005, 0.4624, 0.8279], ["O", 0.0058, 0.4929, 0.2049], ["Si", 0.1912, 0.288, 0.1088], ["Si", 0.3901, 0.8946, 0.9471], ["O", 0.194, 0.2428, 0.2372], ["O", 0.8077, 0.3098, 0.7932], ["O", 0.5384, 0.6854, 0.126], ["Si", 0.1205, 0.5303, 0.1361], ["O", 0.8609, 0.6987, 0.8545], ["O", 0.5331, 0.8236, 0.3875], ["Si", 0.5151, 0.5924, 0.2194], ["B", 0.2328, 0.4198, 0.7182], ["O", 0.7875, 0.2132, 0.342], ["O", 0.7496, 0.7798, 0.35], ["B", 0.4892, 0.0812, 0.8284], ["Si", 0.474, 0.5658, 0.6356], ["O", 0.8502, 0.403, 0.3488], ["O", 0.8534, 0.0017, 0.3091], ["O", 0.3387, 0.3669, 0.4763], ["O", 0.4978, 0.2847, 0.0994], ["O", 0.54, 0.0271, 0.4856], ["O", 0.8833, 0.326, 0.0439], ["O", 0.2182, 0.5222, 0.4006], ["O", 0.6573, 0.3523, 0.3951], ["Si", 0.1921, 0.1269, 0.5123], ["Si", 0.5049, 0.4693, 0.8531], ["O", 0.3864, 0.5964, 0.2653], ["O", 0.2993, 0.3275, 0.6967], ["O", 0.0002, 0.5381, 0.8146], ["Si", 0.8826, 0.505, 0.2684], ["Si", 0.2633, 0.6215, 0.3209], ["O", 0.6139, 0.4036, 0.8012], ["Si", 0.125, 0.1823, 0.3385], ["O", 0.1294, 0.0637, 0.617], ["O", 0.4313, 0.4998, 0.7472], ["O", 0.1653, 0.6855, 0.823], ["Si", 0.3672, 0.2834, 0.574], ["B", 0.4466, 0.9613, 0.1644], ["O", 0.128, 0.864, 0.5229], ["O", 0.5506, 0.9795, 0.1147], ["B", 0.6625, 0.9727, 0.1156], ["Si", 0.6109, 0.769, 0.6531], ["Si", 0.1198, 0.5674, 0.8679], ["Si", 0.7677, 0.7928, 0.8603], ["O", 0.9174, 0.1141, 0.9645], ["Si", 0.5531, 0.704, 0.9887], ["O", 0.3647, 0.9379, 0.0856], ["O", 0.5713, 0.4949, 0.5629], ["Si", 0.8482, 0.0043, 0.9926], ["Si", 0.7333, 0.3934, 0.7313], ["Si", 0.0709, 0.9406, 0.631], ["O", 0.5427, 0.4693, 0.1672], ["Si", 0.2052, 0.8044, 0.7758], ["O", 0.9371, 0.949, 0.6202], ["O", 0.6711, 0.3629, 0.0427], ["O", 0.9134, 0.9439, 0.0882], ["O", 0.594, 0.621, 0.3267], ["O", 0.5543, 0.8854, 0.6402], ["O", 0.5151, 0.6832, 0.6961], ["O", 0.1808, 0.6277, 0.2163], ["O", 0.5395, 0.0901, 0.719], ["O", 0.8724, 0.6263, 0.3379], ["O", 0.1984, 0.4221, 0.1203], ["O", 0.8169, 0.5089, 0.9498], ["O", 0.2732, 0.7829, 0.6485], ["O", 0.8846, 0.1396, 0.7197], ["Si", 0.8579, 0.0556, 0.6102], ["O", 0.3196, 0.1587, 0.5439], ["O", 0.6721, 0.7665, 0.9606], ["Si", 0.5912, 0.0101, 0.6113], ["Si", 0.8704, 0.5655, 0.8366], ["O", 0.1036, 0.5743, 0.0094], ["O", 0.898, 0.1193, 0.4972], ["O", 0.7119, 0.7867, 0.7369], ["O", 0.7129, 0.8973, 0.1768], ["O", 0.7989, 0.513, 0.7293], ["O", 0.4561, 0.7795, 0.9485], ["O", 0.4659, 0.1782, 0.8909], ["O", 0.9994, 0.1664, 0.298], ["O", 0.1821, 0.0683, 0.3784], ["O", 0.7254, 0.0418, 0.0476], ["O", 0.7135, 0.3414, 0.6011], ["O", 0.2959, 0.24, 0.0292], ["O", 0.1027, 0.886, 0.75], ["Si", 0.2558, 0.8212, 0.5174], ["Si", 0.4219, 0.2711, 0.9875], ["O", 0.2661, 0.7315, 0.4078], ["O", 0.4273, 0.9706, 0.2832], ["O", 0.349, 0.9167, 0.49], ["O", 0.905, 0.7897, 0.2299], ["Si", 0.9695, 0.2388, 0.9767], ["O", 0.4646, 0.981, 0.8722], ["Si", 0.4626, 0.937, 0.4097], ["Si", 0.6064, 0.3675, 0.5284], ["Si", 0.2786, 0.4842, 0.5104], ["B", 0.7663, 0.324, 0.3622], ["O", 0.3747, 0.5764, 0.549], ["O", 0.7268, 0.0218, 0.6045], ["O", 0.8266, 0.9144, 0.8835], ["O", 0.5474, 0.5819, 0.9221], ["B", 0.8443, 0.728, 0.3068], ["O", 0.6536, 0.7136, 0.5286], ["O", 0.1964, 0.4727, 0.6257], ["Si", 0.6292, 0.7351, 0.3974], ["Si", 0.7926, 0.4229, 0.0475], ["O", 0.5028, 0.2857, 0.5683]]}, "run_times": ["r²SCAN and HSE06 on the channel's crystal in our DFT code (8 atoms): 26 s on 16 vCPUs (Intel Xeon).", "melt, quench and vibrations of the glass with PET-MAD, 6 runs (116 atoms): 1,017 to 2,958 s each on 4 vCPUs (AMD EPYC, Intel Xeon).", "r²SCAN relaxation of the glass in our DFT code, 6 runs (116 atoms): 87 to 425 s each on 16 vCPUs (AMD EPYC, Intel Xeon).", "levels of the glass in our DFT code, once with HSE06 and twice with dielectric-dependent PBE0, 6 runs (116 atoms): 215 to 599 s each on 16 vCPUs (AMD EPYC, Intel Xeon).", "melt and quench of the insulator on the channel with PET-MAD, 10 runs (220 atoms): 550 to 1,357 s each on 16 vCPUs (AMD EPYC, Intel Xeon).", "r²SCAN relaxation of the stack in our DFT code, 10 runs (220 atoms): 122 to 231 s each on 16 vCPUs (Intel Xeon)."]}